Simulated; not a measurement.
{"formula": "MnFe2I6Br2", "space_group": "P-3", "property": "relaxed structure and formation energy", "method": {"name": "r²SCAN+U+rVV10 (U = 1.7 eV on Mn and 2.5 eV on Fe)", "program": "dft", "known_error": "On oxides and halides with a U in our tests, it missed measured formation enthalpies by 0.03 eV per atom and volumes by 2% on average. Its competing phases and elements may have used any of our builds. Put on one zero, their energies agreed within 0.13 meV per atom in nine of ten, but about one magnetic run in fifty ended in another state."}, "notes": ["A learned potential took the relaxation's first steps, and DFT finished it. No distortion of lower symmetry was looked for, except any that an order of spins or orbitals brings, so the crystal may be unstable against one.", "The values with spin–orbit coupling rest on a further run, with no atom moved and the spins started along c. All the others leave it out.", "The hull is built from a list of measured and predicted phases of these elements, in the same method. Most of those were relaxed by a learned potential and then loosely by DFT, which in a few left the potential's cell as it was.", "The energies of the metals with a U, and of O₂, F₂ and Cl₂, each have a shift that is fitted to measured formation enthalpies.", "Our list of phases has no other structure of this formula, so none was compared.", "Its gap is called direct or indirect in the zone of the magnetic cell, which is twice as large as the crystal's primitive cell and folds its bands.", "In our tests on five chlorides and bromides, the gap in r²SCAN with a U was up to 1.5 eV too narrow.", "With spin–orbit coupling a gap in r²SCAN+U+rVV10 is usually too narrow, so it needn't be nearer the real one than the gap without.", "r²SCAN+U+rVV10 can choose the wrong magnetic order, or give one to a crystal that really has none."], "caution": "Some of these results are doubtful; see the notes after them.", "values": {"formation_energy_eV_per_atom": -0.442, "energy_above_hull_meV_per_atom": 137, "band_gap_eV": 1.37, "gap_is_direct": false, "least_direct_gap_eV": 1.56, "density_g_per_cm3": 4.2, "volume_Å3_per_atom": 39.12, "magnetic_order": "antiferromagnetic", "kind_of_order_is_decided_in_this_method": true, "net_moment_μB_per_formula_unit": 0.0, "formation_energy_with_spin_orbit_eV_per_atom": -0.432, "band_gap_with_spin_orbit_eV": 1.04, "dimensions_of_bonding": 2, "is_polar": false, "nearest_neighbours_Å": {"Fe–Br": 2.29, "Fe–I": 2.59, "Mn–I": 2.89}, "neighbours": {"Mn": "6 I at 2.89 Å [MnI₆ octahedron]", "Fe": "1 Br at 2.29 Å and 3 I at 2.59 Å [FeBrI₃ tetrahedron]", "I": "1 Fe at 2.59 Å and 1 Mn at 2.89 Å (Fe–I–Mn 124°)", "Br": "1 Fe at 2.29 Å"}, "lowest_mixture_of_other_formulas": [{"formula": "FeI2", "space_group": "C2/m", "share_of_atoms": 0.545, "formation_energy_eV_per_atom": -0.431, "structure_is_from": "the Materials Project"}, {"formula": "MnBr2", "space_group": "P-3m1", "share_of_atoms": 0.273, "formation_energy_eV_per_atom": -1.259, "structure_is_from": "the Materials Project"}, {"formula": "I2", "share_of_atoms": 0.182}], "energy_above_that_mixture_meV_per_atom": 137}, "structure": {"cell": {"a": 7.145, "c": 9.732}, "sites": [["Mn", "1a", 0, 0, 0], ["Fe", "2d", "1/3", "2/3", 0.2596], ["I", "6g", -0.0094, 0.3224, 0.175], ["Br", "2d", "1/3", "2/3", 0.4946]], "relaxed_in": "r²SCAN+U+rVV10 (U = 1.7 eV on Mn and 2.5 eV on Fe)", "before_relaxation": {"source": "a calculated one from the Alexandria database", "space_group": "P-3", "cell": {"a": 7.208, "c": 10.072}, "sites": [["Mn", "1a", 0, 0, 0], ["Fe", "2d", "1/3", "2/3", 0.2499], ["I", "6g", 0.0011, 0.3206, 0.1665], ["Br", "2d", "1/3", "2/3", 0.4771]]}}, "notes_on_the_results": {"notes": ["Through its 6 I, Mn shares corners with 6 Fe. Through its 3 I and 1 Br, Fe shares corners with 3 Mn.", "The strongest bonds, judged by their lengths, form layers, and the shortest contact between those is I–Br at 3.98 Å.", "The formation energy is relative to Mn's fitted energy, Fe's fitted energy, solid I₂ and solid Br₂.", "Occupations of the d shells' natural orbitals, out of 1 for each spin, with U = 2.5 eV on Fe and 1.7 eV on Mn: Mn, majority 1.00 × 3, 0.99 × 2 and minority 0.12 × 2, 0.03, 0.02 × 2; Fe, majority 1.00 × 5 and minority 0.30 × 2, 0.29, 0.12 × 2.", "Its band edges weren't searched for again with spin–orbit coupling, so its gap with that may be too wide."]}, "run_times": {"relaxation_and_ground_state": ["The learned potential PET-OMat, first guess at the structure, which DFT may not use (11 atoms): 11 s on 4 vCPUs (AMD EPYC).", "r²SCAN+U+rVV10 single point, 9 runs (spin-polarised): from 11 s (11 atoms, 18 k-points, light settings) to 41 s (22 atoms, 9 k-points, light settings) on 4 vCPUs (Intel Xeon), summing to 3.4 min.", "r²SCAN+U+rVV10 single point, 4 runs (22 atoms, 16 k-points, spin-polarised, light settings): 9 to 33 s each on 16 vCPUs, summing to 62 s.", "r²SCAN+U+rVV10 relaxation, 6 runs (spin-polarised): from 8 s (11 atoms, 24 k-points, 6 steps) to 37 s (22 atoms, 12 k-points, 6 steps) on 16 vCPUs, summing to 2.2 min.", "r²SCAN+U+rVV10 single point with band energies, 3 runs (22 atoms, spin-polarised): from 21 s (9 k-points, bands at 10 k-points) to 2.2 min (54 k-points, bands at 66 k-points) on 16 vCPUs, summing to 3.0 min.", "r²SCAN+U+rVV10+SOC single point with band energies (22 atoms, 9 k-points, bands at 10 k-points): 26 s on 16 vCPUs (AMD EPYC).", "Together these used 2.0 vCPU-hours."]}}